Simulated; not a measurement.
{"formula": "Ba3ZnPu2O9", "space_group": "P-3m1", "property": "orbital make-up of the electronic states", "method": {"name": "r²SCAN+U (U = 1 eV on Pu), with Löwdin's projections of the states", "program": "dft", "known_error": "We haven't tested it with a U on an f shell, and without a U another choice of orbitals often changes a share by 10 to 60% of itself, and typically moves a centre by 0.1 eV, or by 0.3 for an early metal's d and 0.7 for a metal's p."}, "notes": ["The DFT code projects the states on free atoms' orbitals, made orthogonal by Löwdin's method, and our own script averages over energy, so counts and shares are approximate.", "A shell's centre is the mean energy of the middle 80% of its filled states, over all its element's atoms, and its marks are the means around their 10% and 90% points. Its count includes its share of the bonds, so a formally empty shell has one too.", "What a shell has below the lowest energy that is counted, as in the 2s bands of N, O and F, is left out, so its count can be short.", "In our tests against measurement (in arXiv:1505.05245 and arXiv:2007.11150), r²SCAN put the d states of Zn and Cd 1.6 to 3.2 eV too high.", "Energies are from the valence-band top, and states are counted down to −12 eV, or −17 for Ba 5p and Zn 3d. A shell may have gaps between its marks, so its centre is a mean and needn't be a level. Weight in a distant band can pull a mark far out, and the centre too.", "The U lowers the filled states of the shell that it acts on and raises the empty ones, so these figures depend on its size.", "In reality the 5f states of Pu are much changed by spin–orbit coupling and by correlation, which are left out, so their figures are only a rough guide.", "The shares of the highest filled and the lowest empty state are means over any states that are degenerate with them. Those within 0.3 eV can differ, since a flatter band nearby can outweigh that state.", "The rest of the states lies in shells that aren't named, such as most elements' outer s, or in no orbital, as between the atoms. Most metals' empty p shells aren't projected on, so their neighbours' counts and shares take in part of that weight.", "The empty d shell of Ba is projected on for the shares, and not for the counts.", "The d shells of Ba and Pu are wide enough to take in part of the neighbours' states, so their weight in the filled states can be too high.", "These states are calculated without spin–orbit coupling, which would split Ba 5p.", "The remaining notes are on the crystal's structure and ground state.", "r²SCAN+U can choose the wrong magnetic order, or give one to a crystal that really has none."], "caution": "The crystal's structure or ground state is in some doubt; see the notes after the results.", "values": {"filled_shells": {"Ba 5p": {"electrons_per_atom": 5.9, "centre_eV": -11.27, "lower_mark_eV": -11.5, "upper_mark_eV": -10.5}, "Zn 3d": {"electrons_per_atom": 9.9, "centre_eV": -4.46, "lower_mark_eV": -4.9, "upper_mark_eV": -2.3}, "Pu 6d": {"electrons_per_atom": 1.7, "centre_eV": -3.23, "lower_mark_eV": -7.5, "upper_mark_eV": -1.9}, "Pu 5f": {"electrons_per_atom": 4.7, "centre_eV": -1.52, "lower_mark_eV": -3.1, "upper_mark_eV": -0.1}, "O 2p": {"electrons_per_atom": 4.9, "centre_eV": -2.14, "lower_mark_eV": -4.0, "upper_mark_eV": -0.5}}, "shares_within_0.3_eV_of_the_valence_band_top_percent": {"Pu 5f": 47, "O 2p": 46, "Ba 5d": 3, "Zn 3d": 1, "Pu 6d": 1, "the rest": 3}, "shares_within_0.3_eV_of_the_conduction_band_bottom_percent": {"Pu 5f": 87, "O 2p": 8, "Ba 5d": 1, "Pu 6d": 1, "the rest": 4}, "shares_of_the_highest_filled_state_percent": {"O 2p": 50, "Pu 5f": 45, "Ba 5d": 2, "Zn 3d": 1, "the rest": 3}, "shares_of_the_lowest_empty_state_percent": {"Pu 5f": 95, "O 2p": 3, "Ba 5d": 1, "the rest": 1}}, "structure": {"cell": {"a": 5.996, "c": 7.41}, "sites": [["Ba", "1a", 0, 0, 0], ["Ba", "2d", "1/3", "2/3", 0.3491], ["Zn", "1b", 0, 0, 0.5], ["Pu", "2d", "1/3", "2/3", 0.8246], ["O", "3e", 0.5, 0, 0], ["O", "6i", 0.1673, 0.8327, 0.666]], "relaxed_in": "r²SCAN+U (U = 1 eV on Pu)", "starting_structure": "a calculated one from the Alexandria database"}, "ground_state": {"method": "r²SCAN+U", "program": "dft", "energy_above_hull_meV_per_atom": 7, "magnetic_order": "antiferromagnetic"}, "notes_on_the_results": {"notes": ["The highest energy at which Ba 5p holds most of the states is −10.97 eV, and the next band begins 5.90 eV above that.", "The remaining notes are on the crystal's structure and ground state.", "The ground state's moments on plutonium are the spins alone, without the orbital moments that spin–orbit coupling brings. The real moments on plutonium, and their order, may be quite different, or they may vanish.", "An order of the f orbitals shifts atoms by up to 0.10 Å, which is averaged out in the structure that is given.", "The electrons with a U may settle in several states, and this is the lowest that a search found in this cell."]}, "run_times": {"this_property": ["r²SCAN+U single point with density of states, 2 runs (15 atoms, 100 k-points, 968-point k-mesh for the density of states, spin-polarised): 2.4 to 3.4 min each on 16 vCPUs (Intel Xeon).", "Of these, the runs added for the analysis of the shells (methods run: r²SCAN+U) used 38 vCPU-minutes.", "Of these, the runs added for the analysis of the band edges (methods run: r²SCAN+U) used 54 vCPU-minutes.", "A calculation may also rest on runs that weren't added for it."]}}